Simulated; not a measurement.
{"formula": "Y2MnIr2", "space_group": "Immm", "property": "altermagnetism and spin splitting", "method": {"name": "r²SCAN", "program": "dft", "known_error": "Its classing of a given order agreed with a second analysis for all 137 antiferromagnets in our tests, so it is as sure as the calculated order and structure."}, "notes": ["These values belong to the calculated collinear order, which may well not be the real one, and another order would have others.", "The values leave out spin–orbit coupling.", "The remaining notes are on the crystal's structure and ground state.", "r²SCAN can give a metal moments that are too large, or that the real one lacks, and can choose the wrong order."], "caution": "The crystal's structure or ground state is in some doubt; see the notes after the results.", "values": {"is_altermagnet": false, "largest_spin_moment_within_a_sphere_μB": 3.87}, "structure": {"cell": {"a": 4.217, "b": 5.73, "c": 8.397}, "sites": [["Y", "4i", 0, 0, 0.2948], ["Mn", "2b", 0, 0.5, 0.5], ["Ir", "4g", 0, 0.2702, 0]], "relaxed_in": "r²SCAN", "starting_structure": "a calculated one from the Alexandria database"}, "ground_state": {"method": "r²SCAN", "program": "dft", "energy_above_hull_meV_per_atom": 0, "magnetic_order": "antiferromagnetic"}, "notes_on_the_results": {"notes": ["In the calculated order, spins are opposed in all of the Mn–Mn pairs at 4.22 Å and in half at 5.50 Å. The real crystal's pattern can be another.", "It isn't an altermagnet, since a translation takes one spin's atoms to the other's, which makes the two spins' bands the same at every k-point. None of the orders that were searched is one.", "The remaining notes are on the crystal's structure and ground state.", "A non-collinear magnetic order, of which none was calculated, is likely to be lower.", "In its magnetic order, a distortion strains the crystal by up to 0.5% and shifts atoms by up to 0.02 Å, which is averaged out in the structure that is given."]}}